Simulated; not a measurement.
{"formula": "LaAsO4", "space_group": "I4_1/a", "property": "effective masses", "method": {"name": "r²SCAN without spin–orbit coupling or phonons, as the bare bands' conductivity masses, averaged over each edge's carriers at 300 K", "program": "The DFT code and BoltzTraP2 26.3.1"}, "notes": ["A carrier's mass is the harmonic mean over directions.", "The distance to the next band is the least at one k-point, among the states within 0.1 eV of the edge.", "The remaining notes are on the crystal's structure and ground state.", "A real form can lie above another if it is made at high pressure or temperature. DFT can also misrank two forms, as r²SCAN puts rutile above anatase, and hcp Co above bcc.", "The gap in r²SCAN is typically 20 to 30% too narrow, by our tests."], "caution": "Some of these results are doubtful; see the notes after them.", "structure": {"origin_choice": 2, "cell": {"a": 5.189, "c": 11.883}, "sites": [["La", "4a", 0, 0.25, 0.125], ["As", "4b", 0, 0.25, 0.625], ["O", "16f", 0.1289, 0.0059, 0.7014]], "relaxed_in": "r²SCAN", "starting_structure": "a calculated one from the Materials Project"}, "values": {"electron_mass_mₑ": 1.1, "electron_masses_by_direction_mₑ": {"in the ab plane": 1.1, "along c": 1.2}, "electron_density_of_states_mass_mₑ": 1.1, "effective_density_of_conduction_states_at_300_K_per_cm3": 3e+19, "conduction_bottom_at": "Γ", "distance_to_the_next_conduction_band_eV": 0.45, "hole_mass_mₑ": 6.4, "hole_masses_by_direction_mₑ": {"in the ab plane": 6.2, "along c": 7.1}, "hole_density_of_states_mass_mₑ": 12, "effective_density_of_valence_states_at_300_K_per_cm3": 1e+21, "valence_top_at": "Γ", "distance_to_the_next_valence_band_eV": 0.0}, "ground_state": {"method": "r²SCAN", "program": "dft", "energy_above_hull_meV_per_atom": 8, "magnetic_order": "none"}, "notes_on_the_results": {"notes": ["Two bands meet at the valence top.", "The remaining notes are on the crystal's structure and ground state.", "The crystal lies 8 meV per atom above another structure of this formula, one from the Materials Project in space group P2_1/c."], "on_the_method": {"known_error": "We have no test on bands as narrow as its holes', whose masses depend strongly on the functional, and whose real carriers often hop as small polarons, while in our tests the electrons' masses of 12 semiconductors were 8% off HSE06's."}}, "run_times": {"this_property": ["r²SCAN single point with band energies, 2 runs (12 atoms, 75 k-points): 3 s (bands at 1 k-point) and 8 s (bands at 67 k-points) on 4 vCPUs (AMD EPYC).", "r²SCAN single point with band energies, 4 runs (12 atoms, 75 k-points): from 7 s (bands at 262 k-points) to 9 s (bands at 320 k-points) on 16 vCPUs, summing to 32 s.", "BoltzTraP2, band interpolation and Boltzmann transport (12 atoms, 7 bands, 587 irreducible k-points): 9 s on 4 vCPUs (AMD EPYC).", "Together these used 9.9 vCPU-minutes."]}}